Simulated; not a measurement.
{"formula": "Rb3Sb", "space_group": "P6_3/mmc", "property": "point defect", "of": {"defect": "N on Sb's site"}, "method": {"name": "r²SCAN+rVV10 supercell at one k-point, searched from several starting structures in PBEsol, corrected for its size, and set against HSE06's band edges", "program": "VASP 6.6.1, with our DFT code for the band edges and the permittivity, and pydefect 0.10.1 for the correction"}, "notes": ["Charges from +2 to −2 were calculated, in a supercell of 48 atoms whose images lie 10.9 Å apart. There, at one mean-value k-point, away from Γ, VASP relaxed 19 defect structures with PBEsol, and then, with r²SCAN+rVV10, the best at each charge that the defect held. A relaxation stops, often at its first step in the second functional, once it is predicted to gain under 4 meV more in the first or 8 meV in the second, and that gain is counted. One that runs out of steps may have up to 50 meV left. The size correction (after Kumagai and Oba) uses a static permittivity of 9.8 to 15.9 by axis.", "An electron that might trap itself beside it wasn't sought. Only the nearest neighbours are listed, so longer bonds may be left out."], "caution": "Some of these results are doubtful; see the notes after them.", "structure": {"cell": {"a": 6.306, "c": 11.124}, "sites": [["Rb", "2b", 0, 0, 0.25], ["Rb", "4f", "1/3", "2/3", 0.5837], ["Sb", "2c", "1/3", "2/3", 0.25]], "relaxed_in": "r²SCAN+rVV10", "starting_structure": "a calculated one from the Materials Project"}, "values": {"stable_charges": null, "transition_levels": null, "formation_energy_with_fermi_level_at_valence_band_top_eV": null, "formation_energy_with_fermi_level_in_mid_gap_eV": null}, "ground_state": {"method": "r²SCAN+rVV10", "program": "our DFT code", "energy_above_hull_meV_per_atom": 0, "magnetic_order": "none"}, "notes_on_the_results": {"notes": ["The band edges are HSE06's, by our DFT code, 0.6 eV apart. Aligned by the mean electrostatic potential, HSE06's valence-band top lies 0.20 eV below r²SCAN+rVV10's, and its conduction-band bottom 0.05 eV above r²SCAN+rVV10's, whose gap is 0.40 eV with the supercell's settings. These values leave out spin–orbit coupling, which narrows the ground state's gap by 0.03 eV. Unless it is said below, a deep level stays put while those edges move, so its depth changes by that edge's shift.", "The defect's levels aren't settled, since at a charge of +2 the whole cell rearranged. Started from the same rearrangement, the perfect supercell gains nothing that matters in PBEsol, so the rearrangement is the defect's own, and reaches too far for this cell.", "The study goes on without counting those runs of the defect, so none of the numbers below is settled. As the Fermi level rises through the gap, the defect's charge goes from +1 to 0. (+1/0) isn't settled: at a charge of 0, a further electron may well be held like the one before it, but this method can't show by how much. It isn't known whether the defect can turn negative.", "At a charge of +1, with one unpaired electron and 82% of the atoms' spin on one N, it has 5 Rb at 2.76 to 3.27 Å, where Sb had 11 Rb at 3.64 to 4.08 Å (of which 6 Rb are now 4.38 to 4.86 Å away), and 7 Rb atoms have moved 0.7 to 0.8 Å off their sites.", "Formation energy, not settled: 2.99 eV with the Fermi level in mid-gap (2.67 eV at the valence-band top and 3.30 eV or less at the conduction-band bottom), under the conditions of growth that favour the defect most, with chemical potentials, counted from the elements at 0 K, of −1.03 eV for N and −2.06 eV for Sb, in equilibrium with N₂ gas at 1000 K and 1 bar and elemental Rb.", "At a charge of +2 at least one starting structure didn't settle, or rearranged the whole cell, and is left out.", "These further numbers aren't settled. Another state at a charge of +2 isn't counted, since the whole cell rearranged. If it is counted, then by r²SCAN+rVV10's own states, at +2, +1, 0, −1 and −2, (+1/0) lies 0.13 eV inside the conduction band, and the uncounted state at a charge of +2 misses being stable by 0.49 eV.", "Another form of this crystal is 3 meV per atom lower, so this one may be unstable to a distortion that this supercell can't hold.", "The remaining notes are on the crystal's structure and ground state.", "In r²SCAN+rVV10, a gap as narrow as this crystal's is often half the real one, or less."], "on_the_method": {"known_error": "This sort of defect wasn't checked systematically, but donors' levels deeper than 0.1 eV were 0.4 eV from measured ones on average, and anion vacancies' 0.6 eV; formation energies were 0.5 eV off for Schottky and Frenkel pairs, nearly all in halides, and a like calculation of neutral oxygen vacancies was 0.8 eV off."}}, "run_times": {"this_property": ["Our DFT code, r²SCAN single point, 2 runs (8 atoms): 7 s (32 k-points) and 16 s (144 k-points) on 4 vCPUs (AMD EPYC).", "Our DFT code, r²SCAN single point with band energies, 2 runs (8 atoms, 75 k-points): 15 s (bands at 39 k-points) and 23 s (bands at 56 k-points) on 4 vCPUs (AMD EPYC).", "Our DFT code, HSE06 single point with band energies (8 atoms, 75 k-points, bands at 3 k-points): 1.8 min on 16 vCPUs (AMD EPYC).", "Our DFT code, r²SCAN single point with band energies (8 atoms, 75 k-points, bands at 4 k-points): 8 s on 4 vCPUs (AMD EPYC).", "Our DFT code, r²SCAN DFPT Γ-point phonons, permittivity and Born charges with their ground state (8 atoms, 144 k-points, further k-points of its own for the field's response): 70 s on 16 vCPUs (AMD EPYC).", "Our DFT code, r²SCAN DFPT Γ-point phonons with their ground state (8 atoms, 600 k-points): 84 s on 16 vCPUs (AMD EPYC).", "pydefect, finite-size charge corrections, 24 runs: 2 to 5 s each on 4 vCPUs, summing to 64 s.", "Its runs, timed or not, include those on the perfect crystal, and any on an element, but not those behind its hull of competing phases."]}}